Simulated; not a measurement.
{"formula": "MoS2", "space_group": "P6_3/mmc", "property": "point defect", "of": {"defect": "S vacancy"}, "method": {"name": "DD-RSH-CAM supercell at one k-point, with the atoms held where r²SCAN+rVV10 left them after a search in PBEsol, and corrected for its size", "program": "VASP 6.6.1, with our DFT code for the band gap and the permittivities, and pydefect 0.10.1 for the correction", "known_error": "Seven anion vacancies' levels were 0.2 eV from measured ones on average."}, "notes": ["Charges from +2 to −2 were calculated, in a supercell of 54 atoms whose images lie 9.5 Å apart. There, at one mean-value k-point, away from Γ, VASP relaxed nine defect structures with PBEsol, and then, with r²SCAN+rVV10, the best at each charge that the defect held. A relaxation stops, often at its first step in the second functional, once it is predicted to gain under 4 meV more in the first or 8 meV in the second, and that gain is counted. One that runs out of steps may have up to 50 meV left. The size correction (after Kumagai and Oba) uses a static permittivity of 4.2 to 13.5 by axis.", "VASP then ran DD-RSH-CAM on three of the defect's structures and on the perfect cell, with the atoms held. Those are the states that were stable in r²SCAN or might become so, and the hybrid hasn't tested any other charge. The valence-band top is the perfect cell's highest level, moved by r²SCAN's step from its k-point to the true top, and the gap of 1.8 eV is DD-RSH-CAM's by our DFT code. DD-RSH-CAM's share of exact exchange falls from 100% at short range to 10% at long range, which is the inverse of the crystal's electronic permittivity, and is half way between at 0.4 Å. Where a band edge is made of d levels whose shell isn't full, DD-RSH-CAM's gap can be far too wide: by 1 to 3 eV in the monoxides from MnO to NiO (Liu et al., 2020, J. Phys.: Condens. Matter 32, 015502). In our tests it is 0.7 eV too wide in TiO₂, whose shell is empty, and in LiCoO₂, whose cobalt has no moment, it is 6.5 eV where HSE06 gives 4.2.", "The remaining notes are on the crystal's structure and ground state.", "A crystal with this formula and space group has been made, but this one began from another, predicted structure, and needn't have the same arrangement of atoms.", "The gap in r²SCAN+rVV10 is typically 20 to 30% too narrow, by our tests."], "caution": "Some of these results are doubtful; see the notes after them.", "structure": {"cell": {"a": 3.171, "c": 13.567}, "sites": [["Mo", "2c", "1/3", "2/3", 0.25], ["S", "4e", 0, 0, 0.1353]], "relaxed_in": "r²SCAN+rVV10", "starting_structure": "a calculated one from the Alexandria database"}, "values": {"host_band_gap_eV": 1.83, "stable_charges": [0, -1], "transition_levels": [{"charges": "0/-1", "above_valence_band_eV": 1.33, "below_conduction_band_eV": 0.5}]}, "ground_state": {"method": "r²SCAN+rVV10", "program": "our DFT code", "energy_above_hull_meV_per_atom": 24, "magnetic_order": "none"}, "notes_on_the_results": {"notes": ["The perfect crystal gains by a distortion that a defect or a carrier set off in another calculation, so it is probably unstable at 0 K, and these numbers are for the undistorted form.", "As the Fermi level rises through the gap, the defect's charge goes from 0 to −1. (0/−1) lies 1.33 eV above the valence-band top and 0.50 eV below the conduction-band bottom. No positive state was found to be stable in the gap.", "Counting from the valence-band top, the study from r²SCAN+rVV10's energies, in HSE06's gap of 1.7 eV, has (0/−1) at 1.36 eV; (−1/−2) at 1.71 eV. That puts (0/−1) 0.38 eV and (−1/−2) 0.03 eV below HSE06's conduction-band bottom.", "At a charge of 0, its 3 nearest Mo (at first 2.40 Å away) move about 0.05 Å inwards. At a charge of −1, with one unpaired electron and 83% of the atoms' spin on three Mo, its 3 nearest Mo (at first 2.40 Å away) move by under 0.05 Å on average.", "The remaining notes are on the crystal's structure and ground state.", "The crystal lies 24 meV per atom above another structure of this formula, a measured one (COD 1531960) in space group P6_3/mmc too but with its atoms arranged differently."]}, "run_times": {"this_property": ["Our DFT code, r²SCAN DFPT permittivity and Born charges with their ground state (6 atoms, 162 k-points, further k-points of its own for the field's response): 18 s on 4 vCPUs (AMD EPYC).", "Our DFT code, RPA@r²SCAN dielectric matrix at one q-point with its ground state (6 atoms, 9 k-points, 1,060 empty bands, 150 eV screening cutoff): 9 s on 16 vCPUs (AMD EPYC).", "Our DFT code, DD-RSH-CAM single point (6 atoms, 162 k-points): 15 s on 16 vCPUs (AMD EPYC).", "Our DFT code, DD-RSH-CAM's screened stand-in single point with band energies (6 atoms, 162 k-points, bands at 1 k-point): 22 s on 16 vCPUs (AMD EPYC).", "Our DFT code, r²SCAN single point, 2 runs (6 atoms): 5 s (98 k-points) and 6 s (432 k-points) on 4 vCPUs (AMD EPYC).", "Our DFT code, r²SCAN single point with band energies, 4 runs (6 atoms): from 4 s (98 k-points, bands at 16 k-points) to 6 s (98 k-points, bands at 67 k-points) on 4 vCPUs (AMD EPYC), summing to 20 s.", "Our DFT code, HSE06 single point with band energies (6 atoms, 162 k-points, bands at 1 k-point): 23 s on 16 vCPUs (AMD EPYC).", "Our DFT code, r²SCAN DFPT Γ-point phonons, permittivity and Born charges with their ground state (6 atoms, 162 k-points, further k-points of its own for the field's response): 35 s on 4 vCPUs (AMD EPYC).", "pydefect, finite-size charge corrections, 11 runs: 2 to 3 s each on 4 vCPUs, summing to 23 s.", "Its runs, timed or not, include those on the perfect crystal, and the semilocal search for the defect's structures."]}}